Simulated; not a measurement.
{"formula": "Ca2YPtO6", "space_group": "P2_1/c", "property": "band gap", "method": {"name": "HSE06, without phonons or spin–orbit coupling", "program": "dft", "known_error": "In our one test on a magnet of a 4d or 5d metal HSE06's gap was about 2 eV wider than the measured one, and in 44 magnetic insulators of 3d metals it missed by 0.7 eV on average."}, "notes": ["The least direct gap is taken within one spin.", "HSE06's band edges were sought on its k-mesh, at points where the ground state's bands lie at or near their edges, and where its own levels pointed to a narrower gap. So a place that symmetry doesn't fix is usually taken from those bands, and is only rough.", "HSE06 with spin–orbit coupling isn't set up here for magnets.", "Spin–orbit coupling, which is left out, may change this gap.", "Coordinates of k are in the reciprocal axes of the conventional cell.", "The remaining notes are on the crystal's structure and ground state.", "Without a U, r²SCAN can turn an insulating oxide or halide with moments into a metal.", "The magnetic orders were compared without spin–orbit coupling, which is strong on Pt, and can change which is lowest.", "r²SCAN can give a metal moments that are too large, or that the real one lacks, and can choose the wrong order."], "caution": "Some of these results are doubtful; see the notes after them.", "values": {"band_gap_eV": 0.66, "gap_type": "indirect", "valence_top_at": "near k = (0.44, 0.29, −0.9)", "conduction_bottom_at": "Γ", "least_direct_gap_eV": 0.9, "least_direct_gap_at": "near k = (0.4, 0, −0.63)", "band_gap_with_spin_orbit_eV": null, "sizes_of_the_largest_moments_within_atomic_spheres_μB": {"Pt": 0.4, "O": 0.11}}, "structure": {"cell": {"a": 5.567, "b": 5.779, "c": 9.673, "beta": 124.43}, "sites": [["Ca", "4e", 0.2682, 0.0579, 0.75], ["Y", "2a", 0, 0, 0], ["Pt", "2d", 0.5, 0, 0.5], ["O", "4e", 0.1556, 0.0437, 0.267], ["O", "4e", 0.2708, 0.6891, 0.0574], ["O", "4e", 0.382, 0.2156, 0.0616]], "relaxed_in": "r²SCAN", "starting_structure": "a calculated one from the Alexandria database"}, "ground_state": {"method": "r²SCAN", "program": "dft", "energy_above_hull_meV_per_atom": 54, "band_gap_eV": 0.0, "band_gap_with_spin_orbit_eV": 0.0, "magnetic_order": "ferromagnetic"}, "notes_on_the_results": {"notes": ["Both edges belong to the minority spin.", "HSE06 can hold up moments and open a false gap in a compound of a 4d or 5d metal that is really a metal, as many ruthenates and molybdates are.", "The structure was relaxed as a metal's, since r²SCAN leaves it no gap.", "The remaining notes are on the crystal's structure and ground state.", "Spin–orbit coupling takes the ground state's density of states at the Fermi level from 0.44 to 0.61 per eV per atom. So large a change may come from a sharp peak, and is then unreliable.", "Spin–orbit coupling takes the ground state's largest spin moment from 0.33 to 0.14 μB."]}, "run_times": {"this_property": ["HSE06 single point with band energies, 5 runs (20 atoms, 60 k-points, spin-polarised): from 96 s (bands at 5 k-points) to 2.5 min (bands at 16 k-points) on 16 vCPUs (AMD EPYC), summing to 9.3 min.", "PBEsol+U single point, 6 runs (20 atoms, 12 k-points, spin-polarised): 9 to 11 s each on 4 vCPUs (AMD EPYC), summing to 60 s.", "PBEsol+U search for the lowest filling of the orbitals (20 atoms, 12 k-points, spin-polarised, light settings): 65 s on 4 vCPUs (AMD EPYC).", "Together these used 2.6 vCPU-hours."]}}